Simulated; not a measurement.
{"material": "amorphous SiO₂/largely crystalline HfO₂ with an oxide layer of 75% La and 25% Ac", "family": "dipole layers between amorphous silica and largely crystalline hafnia", "design": {"dopant": "Ac", "codopant": "La", "share": 75}, "added_cations_1e14_per_cm2": {"Ac": 1.81, "La": 5.44}, "method": "Learned potentials made this structure. NEP89 quenched the two films, and PET-MAD relaxed them, and then, with every mass set to 25 u, melted the middle of the stack at 5000 K, held it at 3200 K for 4.5 ps, cooled it to 1400 K in 9 ps and then to 100 K, and relaxed it. r²SCAN at 500 eV (PAW, Γ point, dipole correction) then relaxed it for up to 12 steps, towards 0.12 eV/Å. Atoms tagged 0 stayed where the potentials put them, and those tagged 2 moved as one body. The undoped stacks' and crystalline oxides' values were calculated beforehand in the DFT code, with the same PAW files. A threshold shift is the vacuum step of a blank, which is the same stack with a layer of HfO₂, less this stack's.", "check_against_measurements": "This method missed its check: for six elements, differences between mean shifts were 0.32 V off, where 0.25 was allowed and predicting no change gives 0.44. That supports a large change's direction, and not its size. The other quantities are unchecked. No measured shift was compared for Ac.", "limits": "There is no silicon channel, gate metal or fixed charge, and the layer was put at the interface by hand. The potentials have no explicit long-range electrostatics. PET-MAD's energies favour large dipoles more than r²SCAN's do, so it probably exaggerates differences between layers. The slab's free faces can set its gap. The melt's height is fixed by an assumed volume for each oxide, which the added thickness mostly repeats.", "note": "This is one small glass. Its step scatters from glass to glass by 0.6 to 1.2 V, depending on the layer, so only the mean of many is a prediction. A state's shares are as the DFT code divides it among the atoms, and another division would give other shares.", "zero_of_the_shifts": "The blank only adds HfO₂ to HfO₂, which should shift nothing, yet its vacuum step lies 0.26 ± 0.05 V from that of the stack with no layer, for an unknown cause. So the zero of these shifts is unsure by about that much, and those from the blank were mostly more negative than the measured ones.", "threshold_shift_of_all_cells_V": {"mean": -0.598, "standard_error": 0.068, "cells": 128, "mean_from_the_stack_with_no_layer": -0.333}, "r2SCAN": {"vacuum_step_hafnia_less_silica_eV": 0.192, "slab_gap_eV": 3.734, "highest_filled_state_shares": {"O": 0.96, "Si": 0.0, "Hf": 0.04, "La": 0.0, "Ac": 0.0}, "lowest_empty_state_shares": {"O": 0.5, "Si": 0.11, "Hf": 0.02, "La": 0.35, "Ac": 0.01}, "threshold_shift_V": -1.482, "largest_force_left_eV_per_angstrom": 0.657, "dopants": {"Ac": {"effective_coordination_number": 5.9, "oxygen_bond_angstrom": 2.578, "share_of_its_oxygens_on_Si": 0.25, "share_of_its_oxygens_on_Hf": 0.92}, "La": {"effective_coordination_number": 5.16, "oxygen_bond_angstrom": 2.412, "share_of_its_oxygens_on_Si": 0.59, "share_of_its_oxygens_on_Hf": 0.55}}, "Si_O_Si_bridges": 39, "oxygens_on_one_Si": 18, "O_O_bonds": 0}, "structure_from_the_learned_potentials": {"cell_angstrom": [10.5, 10.5, 30.0], "elements": "O Si O Si O O O Si Si Si Si O O O O O O O Si O O O O O O O O Si Si O O O Si Si Si Si O O O O O Si O Si Si O O Si O O O Si Si Si O O Si O O O O O O O O O O Si Si O O Si O O O Hf Hf O O O O Hf Hf O O Hf O O O Hf Hf O Hf O O O O O O Hf Hf Hf O Hf Hf O O O O O O O O O Hf Hf Hf O O O O Hf Hf O O O Hf O O Hf O Hf Hf O Hf O O O O Hf O O O O La La La O Ac O O O O O Ac O O La La O O O La O", "tags": "00011100100010000111001100100010110000110000111000011111110011111011111012211122112222122111112111222211121111111112222122222211112121212212222211111111111111111111", "positions_angstrom": [[5.39, 8.342, 6.031], [2.246, 3.444, 6.115], [2.34, 6.485, 8.099], [3.685, 9.049, 11.01], [8.721, 5.083, 10.992], [7.118, 6.104, 19.292], [1.194, 2.421, 5.397], [0.856, 8.887, 6.614], [8.878, 4.059, 9.746], [4.861, 2.137, 6.73], [2.404, 6.354, 6.47], [0.125, 1.775, 7.722], [9.765, 9.391, 10.475], [1.341, 10.381, 6.176], [5.27, 7.155, 8.347], [6.27, 3.005, 6.742], [5.158, 4.375, 8.59], [3.71, 2.992, 10.59], [2.832, 1.584, 11.027], [1.528, 7.38, 13.988], [3.773, 2.955, 5.822], [7.704, 4.504, 8.625], [3.138, 5.981, 12.401], [5.559, 0.036, 13.714], [3.962, 6.274, 6.101], [1.108, 8.76, 8.211], [2.613, 8.255, 10.135], [6.443, 4.4, 7.594], [5.823, 9.786, 6.645], [7.312, 9.922, 6.056], [7.479, 0.174, 10.52], [1.628, 7.661, 5.875], [9.711, 0.448, 14.458], [7.363, 1.736, 10.848], [0.986, 2.712, 8.702], [5.941, 8.342, 9.202], [6.418, 5.698, 6.602], [5.719, 9.681, 8.274], [3.548, 0.148, 10.717], [6.541, 5.814, 12.667], [4.353, 1.982, 8.281], [0.433, 1.247, 6.219], [5.031, 0.62, 6.171], [8.786, 10.09, 6.609], [9.893, 3.73, 14.067], [5.181, 8.538, 10.633], [3.401, 8.664, 12.604], [1.553, 7.498, 9.113], [9.752, 8.802, 6.346], [9.444, 0.815, 5.757], [1.853, 4.984, 5.78], [6.795, 1.065, 13.782], [8.132, 5.607, 12.475], [3.042, 7.174, 13.472], [9.798, 2.12, 14.585], [7.072, 1.935, 12.417], [5.931, 10.008, 17.208], [6.166, 2.453, 10.071], [0.121, 3.906, 9.35], [8.699, 10.322, 8.224], [7.531, 8.267, 9.494], [6.6, 2.202, 14.92], [0.353, 10.252, 13.569], [0.692, 6.671, 10.185], [1.585, 1.902, 9.981], [2.088, 3.343, 7.714], [10.45, 4.399, 15.444], [8.439, 9.65, 9.671], [4.836, 3.003, 9.416], [8.666, 2.543, 10.288], [8.168, 0.115, 13.929], [5.295, 6.881, 6.745], [5.246, 6.214, 17.162], [7.862, 0.646, 24.598], [7.533, 9.396, 22.785], [2.038, 6.268, 19.304], [7.222, 2.503, 20.248], [1.853, 3.789, 18.049], [10.302, 0.651, 24.548], [5.005, 9.403, 22.589], [7.327, 4.208, 16.648], [3.811, 7.672, 16.967], [1.171, 4.146, 23.074], [2.611, 4.145, 24.6], [5.052, 7.651, 24.547], [9.007, 5.896, 24.174], [4.706, 3.364, 16.562], [7.861, 4.146, 24.603], [2.284, 2.396, 22.786], [9.162, 0.202, 17.832], [7.547, 8.229, 19.584], [3.462, 7.866, 18.99], [7.186, 6.138, 17.2], [3.178, 1.811, 19.473], [2.612, 0.645, 24.6], [0.246, 9.333, 18.383], [6.327, 0.825, 20.915], [1.081, 4.636, 20.804], [7.534, 2.398, 22.787], [3.756, 5.896, 24.175], [3.757, 9.395, 24.174], [6.421, 4.148, 23.075], [5.957, 9.297, 18.68], [5.452, 5.823, 20.427], [9.722, 5.552, 20.534], [2.284, 9.396, 22.786], [1.082, 0.323, 20.897], [9.089, 7.557, 20.688], [8.679, 9.968, 19.718], [6.34, 4.204, 21.044], [9.865, 10.257, 15.928], [6.049, 7.702, 20.943], [7.96, 1.826, 18.491], [5.806, 3.053, 18.904], [3.845, 3.311, 18.377], [1.17, 0.646, 23.075], [9.007, 2.397, 24.176], [10.302, 4.152, 24.544], [10.256, 2.404, 22.59], [0.065, 6.077, 18.814], [7.862, 7.646, 24.6], [1.171, 7.647, 23.072], [9.007, 9.396, 24.174], [2.611, 7.645, 24.598], [10.255, 9.406, 22.588], [10.255, 5.905, 22.589], [0.016, 9.152, 20.383], [4.223, 7.021, 14.588], [10.459, 1.75, 17.83], [6.507, 2.331, 17.036], [2.284, 5.895, 22.786], [0.864, 2.974, 16.55], [6.421, 7.646, 23.074], [5.382, 8.929, 16.145], [6.42, 0.646, 23.074], [2.517, 8.992, 16.114], [7.534, 5.896, 22.788], [10.302, 7.652, 24.545], [1.31, 7.607, 20.797], [3.756, 2.396, 24.176], [5.006, 2.402, 22.592], [5.051, 4.15, 24.547], [5.052, 0.648, 24.546], [5.005, 5.905, 22.59], [0.816, 2.446, 19.999], [0.142, 8.276, 12.146], [1.722, 4.68, 11.308], [8.838, 7.028, 12.819], [0.398, 7.842, 16.395], [5.003, 0.824, 17.377], [7.182, 6.62, 15.255], [2.541, 1.708, 12.562], [2.192, 6.479, 17.253], [0.389, 3.944, 12.84], [4.185, 10.211, 20.235], [3.766, 5.07, 19.568], [7.351, 0.17, 16.75], [5.837, 4.652, 14.726], [6.382, 8.169, 13.906], [8.958, 3.722, 20.332], [2.173, 1.958, 15.641], [8.46, 4.394, 13.597], [2.966, 0.273, 14.49], [8.236, 7.875, 17.696]]}, "structure_after_r2SCAN": {"cell_angstrom": [10.5, 10.5, 30.0], "elements": "O Si O Si O O O Si Si Si Si O O O O O O O Si O O O O O O O O Si Si O O O Si Si Si Si O O O O O Si O Si Si O O Si O O O Si Si Si O O Si O O O O O O O O O O Si Si O O Si O O O Hf Hf O O O O Hf Hf O O Hf O O O Hf Hf O Hf O O O O O O Hf Hf Hf O Hf Hf O O O O O O O O O Hf Hf Hf O O O O Hf Hf O O O Hf O O Hf O Hf Hf O Hf O O O O Hf O O O O La La La O Ac O O O O O Ac O O La La O O O La O", "tags": "00011100100010000111001100100010110000110000111000011111110011111011111012211122112222122111112111222211121111111112222122222211112121212212222211111111111111111111", "positions_angstrom": [[5.39, 8.342, 6.031], [2.246, 3.444, 6.115], [2.34, 6.485, 8.099], [3.691, 9.062, 11.036], [8.663, 5.27, 10.831], [7.63, 6.528, 19.094], [1.194, 2.421, 5.397], [0.856, 8.887, 6.614], [8.915, 4.125, 9.724], [4.861, 2.137, 6.73], [2.404, 6.354, 6.47], [0.125, 1.775, 7.722], [9.832, 9.192, 10.327], [1.341, 10.381, 6.176], [5.27, 7.155, 8.347], [6.27, 3.005, 6.742], [5.158, 4.375, 8.59], [3.885, 2.962, 10.64], [2.886, 1.628, 11.078], [1.568, 7.592, 14.05], [3.773, 2.955, 5.822], [7.704, 4.504, 8.625], [3.14, 6.032, 12.542], [5.444, 0.327, 13.497], [3.962, 6.274, 6.101], [1.108, 8.76, 8.211], [2.62, 8.25, 10.16], [6.443, 4.4, 7.594], [5.823, 9.786, 6.645], [7.312, 9.922, 6.056], [7.651, 0.172, 10.583], [1.628, 7.661, 5.875], [9.58, 0.674, 14.119], [7.456, 1.756, 10.745], [0.986, 2.712, 8.702], [5.941, 8.342, 9.202], [6.418, 5.698, 6.602], [5.719, 9.681, 8.274], [3.506, 0.152, 10.772], [6.431, 6.094, 12.364], [4.353, 1.982, 8.281], [0.433, 1.247, 6.219], [5.031, 0.62, 6.171], [8.786, 10.09, 6.609], [9.741, 3.941, 13.773], [5.192, 8.58, 10.626], [3.537, 8.66, 12.63], [1.553, 7.498, 9.113], [9.752, 8.802, 6.346], [9.444, 0.815, 5.757], [1.853, 4.984, 5.78], [6.696, 1.326, 13.601], [8.022, 5.856, 12.241], [3.062, 7.27, 13.562], [9.611, 2.329, 14.094], [6.999, 2.143, 12.231], [6.01, 10.399, 16.812], [6.306, 2.321, 9.791], [0.121, 3.906, 9.35], [8.699, 10.322, 8.224], [7.525, 8.266, 9.478], [6.481, 2.515, 14.671], [0.015, 10.345, 13.143], [0.746, 6.617, 10.171], [1.676, 1.989, 9.988], [2.088, 3.343, 7.714], [10.32, 4.644, 15.118], [8.488, 9.606, 9.653], [4.916, 2.968, 9.395], [8.752, 2.616, 10.3], [7.983, 0.304, 13.808], [5.295, 6.881, 6.745], [5.593, 6.726, 17.656], [7.934, 1.204, 24.193], [7.605, 9.954, 22.38], [2.117, 6.611, 19.137], [7.286, 3.031, 19.952], [1.9, 4.387, 17.85], [10.374, 1.209, 24.142], [5.077, 9.961, 22.184], [7.406, 4.547, 16.376], [4.0, 8.019, 16.891], [1.243, 4.704, 22.668], [2.683, 4.703, 24.195], [5.124, 8.209, 24.142], [9.079, 6.454, 23.768], [4.765, 3.885, 16.325], [7.933, 4.704, 24.197], [2.356, 2.954, 22.381], [9.28, 0.762, 17.488], [7.689, 8.746, 19.183], [3.666, 8.114, 18.924], [7.447, 6.459, 16.985], [3.173, 2.238, 19.123], [2.684, 1.203, 24.195], [0.364, 9.963, 18.069], [6.423, 1.314, 20.553], [1.104, 5.185, 20.457], [7.606, 2.956, 22.381], [3.828, 6.454, 23.77], [3.829, 9.953, 23.768], [6.493, 4.706, 22.67], [5.987, 9.744, 18.294], [5.571, 6.399, 19.836], [9.633, 6.13, 20.15], [2.356, 9.954, 22.38], [1.143, 0.882, 20.544], [9.179, 8.177, 20.38], [8.748, 10.493, 19.322], [6.404, 4.767, 20.607], [9.925, 10.658, 15.62], [6.206, 8.212, 20.501], [8.062, 2.35, 18.186], [5.804, 3.342, 18.614], [3.867, 3.755, 18.152], [1.242, 1.204, 22.669], [9.079, 2.955, 23.77], [10.374, 4.71, 24.139], [10.328, 2.961, 22.184], [0.12, 6.634, 18.481], [7.934, 8.204, 24.194], [1.243, 8.204, 22.667], [9.079, 9.954, 23.769], [2.683, 8.203, 24.193], [10.327, 9.964, 22.183], [10.327, 6.463, 22.183], [0.091, 9.702, 20.059], [4.218, 7.15, 14.706], [10.549, 2.304, 17.479], [6.559, 2.751, 16.793], [2.356, 6.453, 22.38], [0.971, 3.571, 16.324], [6.493, 8.204, 22.669], [5.541, 9.237, 15.803], [6.492, 1.204, 22.668], [2.774, 9.422, 16.172], [7.606, 6.454, 22.382], [10.374, 8.209, 24.139], [1.372, 8.161, 20.433], [3.828, 2.953, 23.77], [5.078, 2.96, 22.186], [5.123, 4.708, 24.141], [5.124, 1.206, 24.141], [5.077, 6.463, 22.185], [0.793, 2.997, 19.706], [0.229, 8.286, 12.123], [1.889, 4.692, 11.29], [8.703, 7.277, 12.636], [0.508, 8.276, 16.339], [4.993, 1.163, 16.779], [6.981, 6.882, 15.084], [2.563, 1.883, 12.588], [2.396, 6.866, 17.073], [0.239, 4.211, 12.552], [4.233, 10.63, 19.913], [3.819, 5.399, 19.396], [7.418, 0.643, 16.505], [5.801, 4.909, 14.413], [6.361, 8.472, 13.626], [9.052, 4.203, 19.995], [2.28, 2.553, 15.456], [8.307, 4.651, 13.365], [3.392, 0.781, 14.744], [8.375, 8.294, 17.291]]}, "run_times": ["melt and quench of 2 cells with the learned potential PET-MAD, 64 runs (164 atoms): 1,995 to 6,386 s each on 4 vCPUs (AMD EPYC, Intel Xeon).", "r²SCAN relaxation, 128 runs (164 atoms): 280 to 3,078 s each on 16 vCPUs (AMD EPYC, Intel Xeon).", "HSE06 single point, 4 runs (164 atoms): 790 to 1,304 s each on 16 vCPUs (AMD EPYC, Intel Xeon)."]}